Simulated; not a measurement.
{"formula": "Ag15InGa4", "space_group": "P4/mmm", "property": "relaxed structure and formation energy", "method": {"name": "r²SCAN", "program": "dft", "known_error": "On alloys and other crystals with few anions or none in our tests, it missed measured formation enthalpies by 0.05 eV per atom and volumes by 1.5% on average. Its competing phases and elements may have used any of our builds. Put on one zero, their energies agreed within 0.13 meV per atom in nine of ten, but about one magnetic run in fifty ended in another state."}, "notes": ["A learned potential took the relaxation's first steps, and DFT finished it. No distortion of lower symmetry was looked for, except any that an order of spins or orbitals brings, so the crystal may be unstable against one.", "The hull is built from a list of measured and predicted phases of these elements, in the same method. Most of those were relaxed by a learned potential and then loosely by DFT, which in a few left the potential's cell as it was.", "In our tests the cohesive energies of 22 transition metals missed by 0.4 eV per atom on average, and a compound carries its elements' errors in proportion.", "The states at the Fermi level are averaged over about 0.1 eV.", "A label such as Ag1 counts that element's sites, in the structure's order.", "The formation energy is relative to fcc Ag, tetragonal In and α-Ga.", "Our list of phases has no other structure of this formula, so none was compared."], "structure": {"cell": {"a": 4.096, "c": 20.533}, "sites": [["Ag", "1a", 0, 0, 0], ["Ag", "2e", 0, 0.5, 0.5], ["Ag", "2g", 0, 0, 0.2042], ["Ag", "2g", 0, 0, 0.4013], ["Ag", "4i", 0, 0.5, 0.1054], ["Ag", "4i", 0, 0.5, 0.3027], ["In", "1c", 0.5, 0.5, 0], ["Ga", "2h", 0.5, 0.5, 0.2038], ["Ga", "2h", 0.5, 0.5, 0.4015]], "relaxed_in": "r²SCAN", "before_relaxation": {"source": "a calculated one from the Alexandria database", "space_group": "P4/mmm", "cell": {"a": 4.125, "c": 20.934}, "sites": [["Ag", "1a", 0, 0, 0], ["Ag", "2e", 0, 0.5, 0.5], ["Ag", "2g", 0, 0, 0.204], ["Ag", "2g", 0, 0, 0.4011], ["Ag", "4i", 0, 0.5, 0.1051], ["Ag", "4i", 0, 0.5, 0.3025], ["In", "1c", 0.5, 0.5, 0], ["Ga", "2h", 0.5, 0.5, 0.2034], ["Ga", "2h", 0.5, 0.5, 0.4015]]}}, "values": {"formation_energy_eV_per_atom": 0.014, "energy_above_hull_meV_per_atom": 36, "cohesive_energy_eV_per_atom": 2.83, "band_gap_eV": 0.0, "states_at_fermi_level_per_eV_per_atom": 0.29, "unenhanced_sommerfeld_coefficient_mJ_per_K2_per_mol_of_atoms": 0.68, "density_g_per_cm3": 9.7, "volume_Å3_per_atom": 17.22, "magnetic_order": "none", "dimensions_of_bonding": 3, "is_polar": false, "nearest_neighbours_Å": {"Ag–Ga": 2.88, "Ag–In": 2.9}, "neighbours": {"Ag1": "4 In at 2.90 Å and 8 Ag at 2.98 Å [cuboctahedron]", "Ag2, Ag3, Ag4 and Ag6": "4 Ga at 2.88 to 2.90 Å and 8 Ag at 2.88 to 2.90 Å [cuboctahedron]", "Ag5": "2 Ga at 2.88 Å, 8 Ag (2 at 2.88, 4 at 2.90 and 2 at 2.98 Å) and 2 In at 2.98 Å [cuboctahedron]", "In": "12 Ag (4 at 2.90 and 8 at 2.98 Å) [cuboctahedron]", "Ga1 and Ga2": "12 Ag at 2.88 to 2.90 Å [cuboctahedron]"}, "lowest_mixture_of_other_formulas": [{"formula": "Ag3Ga", "space_group": "R3", "share_of_atoms": 0.8, "formation_energy_eV_per_atom": -0.014, "structure_is_by_analogy": true}, {"formula": "Ag3In", "space_group": "Pmmn", "share_of_atoms": 0.2, "formation_energy_eV_per_atom": -0.054, "structure_is_by_analogy": true}], "energy_above_that_mixture_meV_per_atom": 36}, "notes_on_the_results": {"notes": ["No lower state came from starting with parallel spins."]}, "run_times": {"relaxation_and_ground_state": ["The learned potential PET-MAD, first guess at the structure, which DFT may not use (20 atoms): 12 s on 4 vCPUs (AMD EPYC).", "r²SCAN single point, 4 runs (20 atoms): from 19 s (98 k-points, light settings) to 51 s (98 k-points, spin-polarised, light settings) on 4 vCPUs (Intel Xeon), summing to 2.3 min.", "r²SCAN single point (20 atoms, 676 k-points): 24 s on 16 vCPUs (Intel Xeon).", "r²SCAN relaxation, 2 runs (20 atoms, 7 steps): 35 s (128 k-points) and 88 s (676 k-points) on 16 vCPUs (Intel Xeon).", "r²SCAN single point with band energies (20 atoms, 128 k-points, bands at 77 k-points): 20 s on 16 vCPUs (Intel Xeon).", "Together these used 55 vCPU-minutes."]}}